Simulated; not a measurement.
{"formula": "Te2O3F2", "space_group": "P-1", "property": "a calculation that gave no result", "of": {"calculation": "the study of a defect", "settings": {"put": "Yb", "on": "Te", "light": true}}, "method": {"name": "the study of a defect, for the crystal as relaxed in r²SCAN+rVV10", "program": "VASP 6.6.1"}, "notes": ["The remaining notes are on the crystal's structure and ground state.", "The gap in r²SCAN+rVV10 is typically 20 to 30% too narrow, by our tests."], "structure": {"cell": {"a": 5.073, "b": 6.225, "c": 6.821, "alpha": 98.32, "beta": 110.6, "gamma": 92.58}, "sites": [["Te", "2i", 0.1189, 0.4026, 0.2151], ["Te", "2i", 0.364, 0.0279, 0.7552], ["O", "2i", 0.0104, 0.8726, 0.7044], ["O", "2i", 0.14, 0.6838, 0.0665], ["O", "2i", 0.3874, 0.1504, 0.0699], ["F", "2i", 0.1762, 0.4606, 0.708], ["F", "2i", 0.3897, 0.8019, 0.5224]], "relaxed_in": "r²SCAN+rVV10", "starting_structure": "a calculated one from the Materials Project"}, "ground_state": {"method": "r²SCAN+rVV10", "program": "our DFT code", "energy_above_hull_meV_per_atom": 0, "magnetic_order": "none"}, "notes_on_the_results": {"notes": ["Its levels aren't settled, since at a charge of 0 and −2 a run didn't finish or didn't settle."]}, "run_times": {"this_calculation": ["Our DFT code, r²SCAN single point (14 atoms, 48 k-points): 10 s on 4 vCPUs (AMD EPYC).", "Our DFT code, r²SCAN single point (14 atoms, 210 k-points): 9 s on 16 vCPUs (AMD EPYC).", "Our DFT code, r²SCAN single point with band energies, 2 runs (14 atoms): 8 s (112 k-points, bands at 4 k-points) and 11 s (48 k-points, bands at 179 k-points) on 16 vCPUs (AMD EPYC).", "Our DFT code, r²SCAN single point with band energies, 2 runs (14 atoms, 48 k-points): 11 s (bands at 15 k-points) and 12 s (bands at 38 k-points) on 4 vCPUs (AMD EPYC).", "Our DFT code, HSE06 single point with band energies (14 atoms, 36 k-points, bands at 6 k-points): 83 s on 16 vCPUs (AMD EPYC).", "Our DFT code, r²SCAN DFPT Γ-point phonons, permittivity and Born charges with their ground state (14 atoms, 48 k-points, further k-points of its own for the field's response): 34 s on 16 vCPUs (AMD EPYC)."]}}